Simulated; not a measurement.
{"formula": "CePd2Al2", "space_group": "P4/nmm", "property": "orbital make-up of the electronic states", "method": {"name": "r²SCAN, with Löwdin's projections of the states", "program": "our DFT code", "known_error": "In our tests on 61 crystals, our DFT code and VASP agreed within 0.05 eV on a centre and 1 point on a share nine times in ten, but another choice of orbitals often changes a share by 10 to 60% of itself, and typically moves a centre by 0.1 eV, or by 0.3 for an early metal's d and 0.7 for a metal's p."}, "notes": ["Our DFT code projects the states on free atoms' orbitals, made orthogonal by Löwdin's method, and our own script averages over energy, so counts and shares are approximate.", "A shell's centre is the mean energy of the middle 80% of its filled states, over all its element's atoms, and its marks are the means around their 10% and 90% points. Its count includes its share of the bonds, so a formally empty shell has one too.", "Energies are from the Fermi level, and states are counted down to −12 eV, or −17 for Ce 5d and Al 3p. A shell may have gaps between its marks, so its centre is a mean and needn't be a level. Weight in a distant band can pull a mark far out, and the centre too.", "Densities of states are of both spins, and are converged to about 5%, except beside narrow peaks and in dips. Those at the Fermi level are averaged over about 0.1 eV, so beside a steep edge they take in its tail.", "The rest of the states lies in shells that aren't named, such as most elements' outer s, or in no orbital, as between the atoms. Most metals' empty p shells aren't projected on, so their neighbours' counts and shares take in part of that weight.", "The d shell of Ce is wide enough to take in part of the neighbours' states, so its weight in the filled states and at the Fermi level can be too high.", "These states are calculated without spin–orbit coupling, which would split Ce 4f.", "The remaining notes are on the crystal's structure and ground state.", "r²SCAN leaves the 4f electron of trivalent Ce at the Fermi level, which can make an insulator a metal. A partly filled 4f shell has several states in r²SCAN, and a calculation can end in one that is up to 0.1 eV per atom above the lowest.", "r²SCAN can give a metal moments that are too large, or that the real one lacks, and can choose the wrong order."], "caution": "The crystal's structure or ground state is in some doubt; see the notes after the results.", "values": {"filled_shells": {"Ce 5d": {"electrons_per_atom": 2.1, "centre_eV": -2.3, "lower_mark_eV": -5.9, "upper_mark_eV": -0.2}, "Ce 4f": {"electrons_per_atom": 1.1, "centre_eV": -0.39, "lower_mark_eV": -1.6, "upper_mark_eV": -0.1}, "Pd 4d": {"electrons_per_atom": 9.3, "centre_eV": -3.69, "lower_mark_eV": -4.9, "upper_mark_eV": -2.5}, "Al 3p": {"electrons_per_atom": 2.0, "centre_eV": -2.65, "lower_mark_eV": -5.6, "upper_mark_eV": -0.3}}, "states_at_the_fermi_level_per_eV_per_atom": 0.73, "mean_states_per_eV_per_atom_in_ranges_from_the_fermi_level": {"−1.5 to 0 eV": 0.63, "−0.3 to 0 eV": 0.94, "0 to 0.3 eV": 0.73, "0 to 1.5 eV": 1.44}, "shares_at_the_fermi_level_percent": {"Al 3p": 35, "Ce 5d": 26, "Ce 4f": 18, "Pd 4d": 12, "the rest": 10}, "states_at_the_fermi_level_per_eV_per_atom_of_its_element": {"Ce 5d": 0.95, "Ce 4f": 0.64, "Pd 4d": 0.21, "Al 3p": 0.64}}, "structure": {"origin_choice": 2, "cell": {"a": 4.372, "c": 10.081}, "sites": [["Ce", "2c", 0.25, 0.25, 0.249], ["Pd", "2a", 0.75, 0.25, 0], ["Pd", "2c", 0.25, 0.25, 0.6305], ["Al", "2b", 0.75, 0.25, 0.5], ["Al", "2c", 0.25, 0.25, 0.877]], "relaxed_in": "r²SCAN", "starting_structure": "a measured one from the Crystallography Open Database"}, "ground_state": {"method": "r²SCAN", "program": "our DFT code", "energy_above_hull_meV_per_atom": 5, "magnetic_order": "ferromagnetic", "kind_of_order_is_decided_in_this_method": false}, "notes_on_the_results": {"notes": ["Within 1.5 eV of the Fermi level the density of states, per eV and atom and averaged over about 0.1 eV, is highest (4.84) at the upper end of that range. Within 1.5 eV of the Fermi level it is lowest (0.30) at the lower end of that range.", "The remaining notes are on the crystal's structure and ground state.", "One compound that might be among its lowest competing phases, CePdAl (from the Materials Project, space group Pmmn, with 42 atoms in its primitive cell), went uncalculated, so the energy above the hull may be too low.", "The magnetic order is undecided, since the lowest states are too close to rank with confidence."]}, "run_times": {"this_property": ["Our DFT code, r²SCAN single point with density of states (10 atoms, 256 k-points, 1,575-point k-mesh for the density of states, spin-polarised): 40 s on 16 vCPUs (AMD EPYC)."]}}